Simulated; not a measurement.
{"title": "Electromigration barriers: the Al vacancy on Al4Ca(112)", "crystal": {"formula": "Al4Ca", "structure": "space group I4/mmm", "space group": "I4/mmm (139)", "r²SCAN conventional cell's edges in Å, and its angles": [4.333, 4.333, 11.192, 90.0, 90.0, 90.0]}, "face": "An ideal cut, bare and relaxed, with no search for a reconstruction or segregation. It has Al outermost. Of this plane's 3 ideal cuts it's the lowest in r²SCAN, at the exact composition. Of the 5 densest lattice planes that were compared, this has the lowest r²SCAN surface energy, as the mean of a cut's two sides. Those cuts are all between whole layers. A face with only part of its top layer wasn't among them, and can be lower.", "method": "Plane-wave PAW DFT, in a periodic slab of 80 atoms, 9.2 Å thick, with its lowest layers held, about 15 Å of vacuum and a dipole correction, at the perfect crystal's lattice at 0 K, with no spin–orbit coupling or zero-point energy. The learned potential PET-MAD proposed the starting structures, and gives none of the values. Structures and vibrations are r²SCAN's, without spin, with 0.25 eV of Gaussian smearing and k-points about 0.25 Å⁻¹ apart. Energies are single points on an interpolated mesh that is twice as fine, extrapolated from 0.15 eV of smearing to none, each with a search for lower electronic and magnetic states at 0.25 Å⁻¹. PBEsol and RPBE take those structures, scaled to their own volumes of the crystal. The smooth cutoff's middle is 360 eV in r²SCAN and 360 eV in the others. The vibrations of the saddle of hop 3 were run separately, in 1 minute on an H100, and aren't among its listed runs.", "lab_check": "This method missed its lab check. The main method differed from 11 measured barriers of a metal's own adatom, on faces of Al, Cu, Ir, Rh and W, by 22% on average (9 too high), and gave no value for 1 more. Our limit for passing is 20%. Vacancies, formation energies and compounds' faces are unchecked.", "our_tests": "In r²SCAN, on pure metals, larger slabs moved 47 defects' easiest barriers on average by 5% of their mean size (0.29 eV at most, and 8 by over 10%), their formation energies by 10% (0.22 eV, and 22), and 39 activation energies by 4% (0.28 eV, and 7). Denser k-points moved barriers and activation energies by under 1% on average, and δD's prefactor by up to twofold. Compounds' faces weren't tested so. A search can miss a lower form or route. ", "about": "As this defect travels it carries 1 Al atom the other way. A migration barrier is the highest saddle of the lowest route found on which the defect advances without end, over the lowest form that has the same atoms, which needn't lie on that route. How much it carries depends on its number too, so the activation energy adds its formation energy, with atoms taken from or given to the bulk. That is an effective energy at 300 °C, with the chemical potentials that the bulk's single defects set at the exact composition. δD is its number per area in equilibrium, with its vibrations' entropy, times its diffusion coefficient and an atom's volume, on a terrace with no steps or thermal expansion. Neither δD nor the activation energy is given where it forms for under 0.15 eV in this slab, since a face with so cheap a defect wouldn't stay as it was cut. Rates are from classical harmonic transition-state theory, with the forms in equilibrium with each other, and are poor for barriers under about 0.15 eV. All methods use r²SCAN's vibrations of all the free atoms, in which any mode under 0.8 THz counts as that, but for a saddle's unstable one. Diffusion is that of a walk on the listed hops. A hop with no prefactor of its own takes that of r²SCAN's limiting one, and a form with no vibrations of its own takes the entropy of r²SCAN's lowest. The walk's count of parallel paths can be threefold off. The temperatures stand for a working chip, an accelerated test and the hottest step in making its wiring, at zero pressure. The current's force isn't calculated here. Lengths are in Å, volumes in Å³, charges in e and moments in μB. Bader charges are rough, and are left out where the program found their basins unstable.", "search": {"about": "The potential tried hops of near atoms of either element into an empty site, and of two in a chain where one alone fell back. The defect had to stay within about 5 Å across, with at most three further misplaced atoms or empty sites, and no deeper than 1.6 Å. That width left out its displaced neighbours. It sought no saddle over 7 eV. r²SCAN screened the likely hops by single points, and refined the lowest routes by climbing-image elastic bands.", "on the potential": {"forms": 19, "elastic bands": 43}, "in r²SCAN": {"single points": 9, "relaxations": 4, "elastic bands": 5}}, "supercell": [[12.2559, 6.3798, 0.0], [0.0, 12.7596, 0.0], [0.0, 0.0, 24.0]], "top layers of the clean face, in r²SCAN": {"Al": {}, "Ca": {}}, "forms, with energies over each method's lowest": [{"form": 1, "energy, eV": {"r²SCAN": 0.0, "PBEsol": 0.0, "RPBE": 0.0}, "in r²SCAN": {"parts": [{"part": "Al vacancy", "site's depth under the top": 0.0, "neighbours": {"Al": "2 at 2.52, 1 at 2.56"}, "neighbours in the perfect cell": {"Al": "3 at 2.61"}}], "structure": {"elements, in order": "Al28Ca8Al35Ca8", "positions": [[0.0, 3.298, 6.5], [1.532, 1.2246, 7.1113], [4.596, 13.9842, 7.1113], [0.0, 5.531, 7.7227], [3.064, 1.8265, 9.1875], [4.596, 6.1329, 9.7988], [1.532, 6.1329, 9.7988], [0.0, 9.6778, 6.5], [1.532, 7.6044, 7.1113], [4.596, 7.6044, 7.1113], [0.0, 11.9108, 7.7227], [3.064, 8.2063, 9.1875], [4.596, 12.5127, 9.7988], [1.532, 12.5127, 9.7988], [6.1279, 9.6778, 6.5], [7.6599, 7.6044, 7.1113], [10.7239, 7.6044, 7.1113], [6.1279, 11.9108, 7.7227], [9.1919, 8.2063, 9.1875], [10.7239, 12.5127, 9.7988], [7.6599, 12.5127, 9.7988], [6.1279, 3.298, 6.5], [7.6599, 13.9842, 7.1113], [10.7239, 13.9842, 7.1113], [6.1279, 5.531, 7.7227], [9.1919, 14.5861, 9.1875], [10.7239, 6.1329, 9.7988], [7.6599, 6.1329, 9.7988], [3.064, 4.4145, 7.1113], [0.0, 2.943, 9.7988], [3.064, 10.7943, 7.1113], [0.0, 9.3228, 9.7988], [9.1919, 10.7943, 7.1113], [6.1279, 9.3228, 9.7988], [9.1919, 17.1741, 7.1113], [6.1279, 15.7026, 9.7988], [3.064, 4.0763, 10.4364], [0.0043, 0.393, 11.9005], [1.62, 4.8212, 12.5689], [4.5084, 4.8209, 12.5689], [0.0381, 2.7103, 13.0185], [3.0643, 5.5787, 14.8064], [4.5609, 3.4322, 15.0418], [1.5672, 3.4328, 15.0421], [3.0639, 10.4629, 10.3935], [-0.0068, 6.8057, 11.8958], [1.6495, 11.1726, 12.5686], [4.4779, 11.1726, 12.5687], [-0.0243, 9.1297, 12.9981], [3.0638, 11.8877, 14.8491], [4.7625, 9.8317, 15.1696], [1.365, 9.8317, 15.1697], [3.0637, 7.9654, 15.8193], [9.2016, 10.4621, 10.4323], [6.1347, 6.8059, 11.8957], [7.7862, 11.1797, 12.5911], [10.6793, 11.1639, 12.5903], [6.1519, 9.1299, 12.9981], [9.2309, 11.8221, 14.8836], [11.0183, 9.8162, 15.2572], [7.4963, 9.8149, 15.1928], [9.2405, 7.9367, 15.7167], [9.1822, 16.8419, 10.4323], [6.1235, 13.1523, 11.9004], [7.7042, 4.7842, 12.5904], [10.5976, 17.5596, 12.5912], [6.0903, 15.4694, 13.0184], [9.1529, 5.443, 14.8836], [10.8869, 16.1947, 15.1926], [7.3659, 16.1962, 15.2567], [9.143, 14.316, 15.7167], [3.0639, 14.306, 12.5955], [-0.0455, 0.1772, 15.0739], [3.0639, 8.0174, 12.4993], [0.0141, 6.664, 15.1155], [9.2079, 7.9209, 12.4665], [6.114, 6.6645, 15.1156], [9.1758, 14.3006, 12.4666], [6.173, 12.9365, 15.0738]]}}}, {"form": 2, "energy, eV": {"r²SCAN": 0.46, "PBEsol": 0.43, "RPBE": 0.42}, "in r²SCAN": {"parts": [{"part": "Al vacancy", "site's depth under the top": 0.6}], "other atoms far off any site, with that distance": [["Al", 0.76], ["Al", 0.61]]}}, {"form": 3, "energy, eV": {"r²SCAN": 0.95, "PBEsol": 0.89, "RPBE": 0.82}, "in r²SCAN": {"parts": [{"part": "Al vacancy", "site's depth under the top": 0.9}]}}], "hops, with energies likewise": [{"hop": 1, "from form": 1, "to form": 2, "moves": ["Al goes 1.89 Å, from Al's site to Al's site"], "saddle, eV": {"r²SCAN": 0.55, "PBEsol": 0.44, "RPBE": 0.47}}, {"hop": 2, "from form": 1, "to form": 1, "moves": ["Al goes 2.48 Å, from Al's site to Al's site", "Al goes 2.46 Å, from Al's site to Al's site", "Al goes 2.46 Å, from Al's site to Al's site"], "saddle, eV": {"r²SCAN": 1.01, "PBEsol": 0.73, "RPBE": 0.84}, "r²SCAN Vineyard prefactor from form 1, THz": 81.0}, {"hop": 3, "from form": 3, "to form": 1, "moves": ["Al goes 2.39 Å, from Al's site to Al's site"], "saddle, eV": {"r²SCAN": 1.07, "PBEsol": 0.81, "RPBE": 0.88}, "r²SCAN Vineyard prefactor from form 1, THz": 88.0}, {"hop": 4, "from form": 2, "to form": 3, "moves": ["Al goes 2.62 Å, from Al's site to Al's site"], "saddle, eV": {"r²SCAN": 1.19, "PBEsol": 1.0, "RPBE": 1.01}, "r²SCAN Vineyard prefactor from form 1, THz": 120.0}], "directions": {"along [-110]": {"the hops in one period of r²SCAN's route, each in some orientation and sense": [2], "limiting hop": {"r²SCAN": 2, "PBEsol": 2, "RPBE": 2}, "migration barrier, eV": {"r²SCAN": 1.01, "PBEsol": 0.73, "RPBE": 0.84, "spread": "0.28 eV, or 32% of their mean size"}, "activation energy, with its formation, eV": {"r²SCAN": 1.88, "PBEsol": 1.52, "RPBE": 1.64, "spread": "0.36 eV, or 21% of their mean size"}, "rates": {"r²SCAN unstable mode, i THz": 3.0, "r²SCAN Vineyard prefactor from form 1, in the fixed cell, THz": 81.0, "log10 of the passages over one such saddle each way, per second, over the number of defects in the lowest form": {"100 °C": {"r²SCAN": 0.3, "PBEsol": 4.0, "RPBE": 2.5, "spread": 3.7}, "300 °C": {"r²SCAN": 5.0, "PBEsol": 7.5, "RPBE": 6.5, "spread": 2.5}, "400 °C": {"r²SCAN": 6.3, "PBEsol": 8.4, "RPBE": 7.6, "spread": 2.1}}}, "log10 of the defect's own diffusion coefficient at 300 °C, in cm²/s": {"r²SCAN": -9.4, "PBEsol": -6.9, "RPBE": -7.9}, "log10 of δD, in cm³/s": {"100 °C": {"r²SCAN": -33.2, "PBEsol": -28.0, "RPBE": -29.6, "spread": 5.2}, "300 °C": {"r²SCAN": -24.4, "PBEsol": -20.9, "RPBE": -21.9, "spread": 3.5}, "400 °C": {"r²SCAN": -21.9, "PBEsol": -18.9, "RPBE": -19.8, "spread": 3.0}}, "limiting saddle, in r²SCAN": {"moving atoms": [{"element": "Al", "off the straight line": 0.57, "neighbours": {"Al": "2 at 2.63, 1 at 2.72"}}, {"element": "Al", "off the straight line": 0.13, "neighbours": {"Al": "1 at 2.63, 1 at 2.69, 1 at 3.10, 1 at 3.12, 1 at 3.24", "Ca": "1 at 3.16, 1 at 3.22"}}, {"element": "Al", "off the straight line": 0.13, "neighbours": {"Al": "1 at 2.63, 1 at 2.69, 1 at 3.10, 1 at 3.12, 1 at 3.24", "Ca": "1 at 3.16, 1 at 3.22"}}], "structure": {"elements, in order": "Al28Ca8Al35Ca8", "positions": [[0.0, 3.298, 6.5], [1.532, 1.2246, 7.1113], [4.596, 13.9842, 7.1113], [0.0, 5.531, 7.7227], [3.064, 1.8265, 9.1875], [4.596, 6.1329, 9.7988], [1.532, 6.1329, 9.7988], [0.0, 9.6778, 6.5], [1.532, 7.6044, 7.1113], [4.596, 7.6044, 7.1113], [0.0, 11.9108, 7.7227], [3.064, 8.2063, 9.1875], [4.596, 12.5127, 9.7988], [1.532, 12.5127, 9.7988], [6.1279, 9.6778, 6.5], [7.6599, 7.6044, 7.1113], [10.7239, 7.6044, 7.1113], [6.1279, 11.9108, 7.7227], [9.1919, 8.2063, 9.1875], [10.7239, 12.5127, 9.7988], [7.6599, 12.5127, 9.7988], [6.1279, 3.298, 6.5], [7.6599, 13.9842, 7.1113], [10.7239, 13.9842, 7.1113], [6.1279, 5.531, 7.7227], [9.1919, 14.5861, 9.1875], [10.7239, 6.1329, 9.7988], [7.6599, 6.1329, 9.7988], [3.064, 4.4145, 7.1113], [0.0, 2.943, 9.7988], [3.064, 10.7943, 7.1113], [0.0, 9.3228, 9.7988], [9.1919, 10.7943, 7.1113], [6.1279, 9.3228, 9.7988], [9.1919, 17.1741, 7.1113], [6.1279, 15.7026, 9.7988], [3.0734, 4.0819, 10.4415], [-0.0305, 0.3901, 11.906], [1.6729, 4.7892, 12.61], [4.5877, 4.7437, 12.5842], [-0.0121, 2.7374, 12.9933], [3.2267, 5.3437, 14.8873], [3.8284, 2.336, 15.3183], [1.3923, 3.4613, 15.0853], [3.0531, 10.4605, 10.4132], [0.0304, 6.77, 11.906], [1.6394, 11.1929, 12.5907], [4.4833, 11.1777, 12.5648], [0.0121, 9.1172, 12.9935], [3.0953, 11.9791, 14.8481], [4.7209, 9.8271, 15.1578], [1.4087, 9.8277, 15.1989], [3.0781, 7.8654, 15.7463], [9.2029, 10.4605, 10.4132], [6.1279, 6.8063, 11.8854], [7.7726, 11.1777, 12.5647], [10.6165, 11.1929, 12.5907], [6.128, 9.1344, 12.9908], [9.1606, 11.979, 14.8481], [10.8467, 9.8273, 15.1985], [7.5351, 9.827, 15.1579], [9.1775, 7.8651, 15.7468], [9.1826, 16.8414, 10.4415], [6.1279, 13.1758, 11.9187], [7.6681, 4.7438, 12.5838], [10.5828, 17.5487, 12.6101], [6.1281, 15.4043, 13.2382], [9.0288, 5.3436, 14.8871], [10.8635, 16.221, 15.0854], [6.1279, 16.2805, 15.8184], [8.4274, 15.0959, 15.3187], [3.0175, 14.2431, 12.3902], [-0.1076, 0.1963, 15.0693], [3.0829, 7.932, 12.476], [0.1074, 6.5761, 15.0694], [9.1731, 7.9322, 12.4763], [6.1279, 6.7937, 15.1261], [9.2384, 14.2432, 12.3904], [6.128, 12.8494, 15.1229]]}}}, "across [-110]": {"the hops in one period of r²SCAN's route, each in some orientation and sense": [4, 3, 1], "limiting hop": {"r²SCAN": 4, "PBEsol": 4, "RPBE": 4}, "migration barrier, eV": {"r²SCAN": 1.19, "PBEsol": 1.0, "RPBE": 1.01, "spread": "0.19 eV, or 18% of their mean size"}, "activation energy, with its formation, eV": {"r²SCAN": 2.06, "PBEsol": 1.79, "RPBE": 1.8, "spread": "0.27 eV, or 14% of their mean size"}, "rates": {"r²SCAN unstable mode, i THz": 2.7, "r²SCAN Vineyard prefactor from form 1, in the fixed cell, THz": 120.0, "log10 of the passages over one such saddle each way, per second, over the number of defects in the lowest form": {"100 °C": {"r²SCAN": -2.1, "PBEsol": 0.5, "RPBE": 0.5, "spread": 2.6}, "300 °C": {"r²SCAN": 3.6, "PBEsol": 5.3, "RPBE": 5.3, "spread": 1.7}, "400 °C": {"r²SCAN": 5.1, "PBEsol": 6.6, "RPBE": 6.6, "spread": 1.5}}}, "log10 of the defect's own diffusion coefficient at 300 °C, in cm²/s": {"r²SCAN": -10.6, "PBEsol": -8.8, "RPBE": -8.9}, "log10 of δD, in cm³/s": {"100 °C": {"r²SCAN": -35.2, "PBEsol": -31.2, "RPBE": -31.3, "spread": 4.0}, "300 °C": {"r²SCAN": -25.6, "PBEsol": -22.7, "RPBE": -22.9, "spread": 2.9}, "400 °C": {"r²SCAN": -22.9, "PBEsol": -20.4, "RPBE": -20.6, "spread": 2.5}}, "limiting saddle, in r²SCAN": {"moving atoms": [{"element": "Al", "off the straight line": 0.09, "neighbours": {"Al": "2 at 2.71, 1 at 2.78, 1 at 2.93, 1 at 3.29", "Ca": "1 at 3.28"}}], "structure": {"elements, in order": "Al28Ca8Al35Ca8", "positions": [[0.0, 3.298, 6.5], [1.532, 1.2246, 7.1113], [4.596, 13.9842, 7.1113], [0.0, 5.531, 7.7227], [3.064, 1.8265, 9.1875], [4.596, 6.1329, 9.7988], [1.532, 6.1329, 9.7988], [0.0, 9.6778, 6.5], [1.532, 7.6044, 7.1113], [4.596, 7.6044, 7.1113], [0.0, 11.9108, 7.7227], [3.064, 8.2063, 9.1875], [4.596, 12.5127, 9.7988], [1.532, 12.5127, 9.7988], [6.1279, 9.6778, 6.5], [7.6599, 7.6044, 7.1113], [10.7239, 7.6044, 7.1113], [6.1279, 11.9108, 7.7227], [9.1919, 8.2063, 9.1875], [10.7239, 12.5127, 9.7988], [7.6599, 12.5127, 9.7988], [6.1279, 3.298, 6.5], [7.6599, 13.9842, 7.1113], [10.7239, 13.9842, 7.1113], [6.1279, 5.531, 7.7227], [9.1919, 14.5861, 9.1875], [10.7239, 6.1329, 9.7988], [7.6599, 6.1329, 9.7988], [3.064, 4.4145, 7.1113], [0.0, 2.943, 9.7988], [3.064, 10.7943, 7.1113], [0.0, 9.3228, 9.7988], [9.1919, 10.7943, 7.1113], [6.1279, 9.3228, 9.7988], [9.1919, 17.1741, 7.1113], [6.1279, 15.7026, 9.7988], [3.0278, 4.0808, 10.4241], [-0.0036, 0.3904, 11.8975], [1.79, 4.7947, 12.7573], [4.5548, 4.8472, 12.4439], [0.0209, 2.734, 12.958], [4.0871, 4.1778, 15.0348], [1.4215, 3.3763, 15.1046], [3.3055, 14.3964, 15.5507], [3.0627, 10.4673, 10.4198], [0.0662, 6.7211, 11.9404], [1.6398, 11.1637, 12.5912], [4.515, 11.1725, 12.5765], [0.0274, 9.0793, 13.0025], [3.1135, 11.8247, 14.8878], [4.681, 9.6703, 15.1346], [1.5284, 9.6643, 15.1364], [3.1422, 7.5301, 15.6768], [9.1914, 10.4653, 10.4176], [6.1752, 6.8119, 11.8879], [7.7617, 11.1922, 12.5745], [10.6303, 11.1564, 12.5672], [6.1577, 9.1236, 12.9922], [9.2201, 11.7777, 14.8867], [10.98, 9.7809, 15.1978], [7.4813, 9.7616, 15.1964], [9.2514, 7.9034, 15.7406], [9.1706, 16.8352, 10.4453], [6.1187, 13.2107, 11.9362], [7.7057, 4.7394, 12.599], [10.6456, 17.5208, 12.5759], [5.9071, 15.4971, 13.2535], [9.2446, 5.428, 14.8671], [10.942, 16.1348, 15.1891], [7.5543, 16.1643, 15.1755], [9.2375, 14.2491, 15.7672], [3.0178, 14.2695, 12.3888], [0.0404, 0.2303, 15.0817], [3.092, 7.954, 12.4313], [0.0137, 6.5991, 15.1403], [9.2171, 7.9005, 12.461], [6.2424, 6.6457, 15.0991], [9.1967, 14.2897, 12.4837], [6.214, 12.8967, 15.1235]]}}}}, "for reference, copper's vacancy on (111), calculated alike": {"migration barrier, eV": {"r²SCAN": 0.74, "PBEsol": 0.75, "RPBE": 0.63}, "activation energy, with its formation, eV": {"r²SCAN": 1.61, "PBEsol": 1.68, "RPBE": 1.35}}, "doubts": ["Some of these results are doubtful; see the notes after them."], "notes_on_the_results": {"doubts": ["The search found other magnetic states, lower by up to 0.02 eV in r²SCAN. Their energies are used, but their structures weren't relaxed again. r²SCAN tends to overstate metals' magnetism."]}, "run_times": ["r²SCAN relaxation of the crystal, and its stresses in each functional, in the DFT code (5 atoms): 65 s on 16 vCPUs (AMD EPYC).", "r²SCAN relaxation of the clean face in the DFT code (20 atoms): 12 s on 16 vCPUs (AMD EPYC).", "r²SCAN relaxation, 5 runs (79 to 80 atoms): 22 to 68 s each on 16 vCPUs (AMD EPYC, Intel Xeon).", "r²SCAN single point, with a search for lower electronic states, in the DFT code, 8 runs (79 to 80 atoms): 199 to 1,378 s each on 16 vCPUs (AMD EPYC, Intel Xeon).", "PBEsol single point, with a search for lower electronic states, in the DFT code, 8 runs (79 to 80 atoms): 84 to 206 s each on 16 vCPUs (AMD EPYC, Intel Xeon).", "RPBE single point, with a search for lower electronic states, in the DFT code, 8 runs (79 to 80 atoms): 82 to 251 s each on 16 vCPUs (AMD EPYC, Intel Xeon).", "r²SCAN vibrations in the DFT code (80 atoms): 793 s on 16 vCPUs (Intel Xeon).", "search for forms and paths on a learned potential (79 atoms): 442 s on 16 vCPUs (AMD EPYC).", "r²SCAN single points on proposed structures in the DFT code, 2 runs (79 atoms): 55 to 90 s each on 16 vCPUs (Intel Xeon).", "r²SCAN climbing-image elastic band in the DFT code, 5 runs (79 atoms): 179 to 359 s each on 16 vCPUs (Intel Xeon).", "r²SCAN vibrations, for some of the atoms, in the DFT code, 2 runs (79 atoms): 37 to 44 s each on one H100.", "r²SCAN vibrations, for some of the atoms, in the DFT code, 5 runs (79 atoms): 797 to 1,436 s each on 16 vCPUs (AMD EPYC, Intel Xeon)."]}